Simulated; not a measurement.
{"formula": "Hf2Ir5GaB2", "space_group": "P4/mbm", "property": "optical response and colour of a metal", "method": {"name": "r²SCAN", "program": "dft", "known_error": "In our tests on 21 metals, its reflectance near 633 nm missed the measured one by 4 percentage points in the median, but by 19 to 28 in copper, TiN and AuAl₂, and in an earlier test by 38 in VN."}, "notes": ["The spectrum is that of independent particles, without local fields or spin–orbit coupling. The free electrons' damping isn't calculated, but taken as 0.1 eV. The transitions between bands are smeared by 0.1 eV, and their lifetimes, which would smooth peaks and dips, are left out.", "A reflectance is a flat surface's at normal incidence, and the colour is that of its mirror reflection in daylight. They and ε are means over polarisations. The film is free-standing and has that mean ε, and the sunlight is AM1.5G. The sphere is far smaller than the wavelength, and a value for a range is a mean over photon energy.", "The lowest plasmon is taken as the first energy at which ε₁ rises through zero with an ε₂ under 2, or under 5 if that zero is sharp. The strongest peak of energy loss can lie far higher. Over 8 eV ε₁ often grazes zero, so the plasmon can be many eV wide, and another zero could have counted. Its energy hasn't been tested against measurement."], "caution": "Some of these results are doubtful; see the notes after them.", "values": {"unscreened_plasma_energy_of_free_electrons_eV": 4.46, "least_unscreened_plasma_energy_over_polarisations_eV": 2.0, "polarisation_of_plasmon_and_onset": "along c", "lowest_plasmon_eV": 22.14, "interband_onset_eV": null, "reflectance_percent": {"450 nm": 45, "550 nm": 46, "633 nm": 49, "650 nm": 51}, "permittivity_at_633_nm": {"ε1": 12, "ε2": 13}, "interband_ε2": {"0.5 eV": 26, "0.75 eV": 23, "1 eV": 16, "1.25 eV": 13, "1.5 eV": 14, "2 eV": 13, "3 eV": 18, "5 eV": 10}, "colour_CIELAB": {"L*": 74, "a*": 1, "b*": 0, "C*": 1}, "sunlight_absorbed_by_an_opaque_piece_percent": 47, "daylight_through_a_10_nm_film_percent": 27, "width_of_hyperbolic_range_eV": 0.45, "absorption_of_a_small_sphere_in_water_um2_per_um3": {"400 to 700 nm": 11, "700 to 1350 nm": 3.5}, "mean_interband_ε2_from_800_to_2500_nm": 18}, "structure": {"cell": {"a": 9.146, "c": 3.258}, "sites": [["Hf", "4g", 0.1763, 0.6763, 0], ["Ir", "2c", 0, 0.5, 0.5], ["Ir", "8j", 0.0711, 0.2157, 0.5], ["Ga", "2a", 0, 0, 0], ["B", "4g", 0.377, 0.877, 0]], "relaxed_in": "r²SCAN", "starting_structure": "a calculated one from the Alexandria database"}, "ground_state": {"method": "r²SCAN", "program": "dft", "energy_above_hull_meV_per_atom": 32, "magnetic_order": "none"}, "notes_on_the_results": {"notes": ["The free electrons' plasma energy is 4.46 eV (2.0 across c and 7.2 along c). The plasmon is given for light polarised along c, where the crystal conducts best. That polarisation's ε₁ first rises through zero at 2.15 eV, but with an ε₂ of 9.2 that is too damped to count as a plasmon. The lowest zero that is sharp, or has little loss, is the plasmon at 22.14 eV.", "Up to 8 eV, the mean ε₂ of the transitions between bands has local peaks of 18 at 3.0 eV and 13 at 5.6 eV. For light polarised along c, the ε₂ of the transitions between bands is already over 1 at 0.3 eV, the lowest energy that is looked at, so no onset is given. A clear window, in which it stays under 1 just above the plasmon, is looked for only where the plasmon lies under 5 eV.", "At 633 nm, by axis, ε is 20 + 16i across c and −4.7 + 7.7i along c. Depending on the polarisation, it reflects 47% across c and 55% along c, a contrast of 8 points.", "Between 0.5 and 5 eV, a small sphere of it in water absorbs with its most prominent peak at 2.00 eV, where its cross-section for each volume is 12 μm² per μm³ and ε is −3.4 + 7.7i for the polarisation that absorbs most. By 5 eV that cross-section has risen further, to 38. The sphere's plasmon needs ε₁ near −3.5 and a small ε₂.", "From 0.97 eV to 1.42 eV the crystal is hyperbolic: ε₁ is negative for one polarisation and positive for another, and in both larger in size than ε₂. The loss matters least at 1.24 eV, where ε is 18 + 12i across c and −28 + 17i along c. Its lower end is set by the positive ε₁, and just beyond it ε is 14 + 14i across c. Its upper end is set by the negative ε₁, and just beyond it ε is −17 + 17i along c. The next widest such range is from 1.55 to 1.83 eV.", "Its free electrons move almost only along one direction. Such a metal often opens a gap by a Peierls distortion, which needs a larger cell or less symmetry than the relaxation allows."]}, "run_times": {"this_property": ["r²SCAN single point with independent-particle optics (20 atoms, 224 k-points, 112-point k-mesh for the optics, 318 bands, k·p interpolation between the k-points): 7.6 min on 4 vCPUs (Intel Xeon)."]}}